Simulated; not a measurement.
{"material": "amorphous SiO₂/largely crystalline HfO₂ with an oxide layer of 75% Sr and 25% V", "family": "dipole layers between amorphous silica and largely crystalline hafnia", "design": {"dopant": "V", "codopant": "Sr", "share": 75}, "added_cations_1e14_per_cm2": {"Sr": 5.44, "V": 1.81}, "method": "Learned potentials made this structure. NEP89 quenched the two films, and PET-MAD relaxed them, and then, with every mass set to 25 u, melted the middle of the stack at 5000 K, held it at 3200 K for 4.5 ps, cooled it to 1400 K in 9 ps and then to 100 K, and relaxed it. r²SCAN at 500 eV (PAW, Γ point, dipole correction) then relaxed it for up to 12 steps, towards 0.12 eV/Å. Atoms tagged 0 stayed where the potentials put them, and those tagged 2 moved as one body. The undoped stacks' and crystalline oxides' values were calculated beforehand in the DFT code, with the same PAW files. A threshold shift is the vacuum step of a blank, which is the same stack with a layer of HfO₂, less this stack's.", "check_against_measurements": "This method missed its check: for six elements, differences between mean shifts were 0.32 V off, where 0.25 was allowed and predicting no change gives 0.44. That supports a large change's direction, and not its size. The other quantities are unchecked. Measured with Sr alone, in other stacks: the most negative of five caps of unknown dose (Kirsch et al., Applied Physics Letters, 2008), whose shifts were 0.25 to 0.6 V in size (Sivasubramani et al., VLSI Symposium 2007). No measured shift was compared for V.", "limits": "There is no silicon channel, gate metal or fixed charge, and the layer was put at the interface by hand. The potentials have no explicit long-range electrostatics. PET-MAD's energies favour large dipoles more than r²SCAN's do, so it probably exaggerates differences between layers. The slab's free faces can set its gap. The melt's height is fixed by an assumed volume for each oxide, which the added thickness mostly repeats.", "note": "This is one small glass. Its step scatters from glass to glass by 0.6 to 1.2 V, depending on the layer, so only the mean of many is a prediction. A state's shares are as the DFT code divides it among the atoms, and another division would give other shares.", "zero_of_the_shifts": "The blank only adds HfO₂ to HfO₂, which should shift nothing, yet its vacuum step lies 0.26 ± 0.05 V from that of the stack with no layer, for an unknown cause. So the zero of these shifts is unsure by about that much, and those from the blank were mostly more negative than the measured ones.", "threshold_shift_of_all_cells_V": {"mean": -0.966, "standard_error": 0.083, "cells": 128, "mean_from_the_stack_with_no_layer": -0.702}, "r2SCAN": {"vacuum_step_hafnia_less_silica_eV": 0.612, "slab_gap_eV": 2.505, "highest_filled_state_shares": {"Si": 0.0, "O": 0.96, "Hf": 0.04, "V": 0.0, "Sr": 0.0}, "lowest_empty_state_shares": {"Si": 0.01, "O": 0.3, "Hf": 0.01, "V": 0.67, "Sr": 0.01}, "threshold_shift_V": -2.004, "largest_force_left_eV_per_angstrom": 0.318, "dopants": {"Sr": {"effective_coordination_number": 5.06, "oxygen_bond_angstrom": 2.511, "share_of_its_oxygens_on_Si": 0.35, "share_of_its_oxygens_on_Hf": 0.5}, "V": {"effective_coordination_number": 3.76, "oxygen_bond_angstrom": 1.7, "share_of_its_oxygens_on_Si": 0.12, "share_of_its_oxygens_on_Hf": 0.38}}, "Si_O_Si_bridges": 46, "oxygens_on_one_Si": 4, "O_O_bonds": 0}, "structure_from_the_learned_potentials": {"cell_angstrom": [10.5, 10.5, 29.0], "elements": "Si O O O O O O O O O Si Si O Si O O O O O Si O O Si Si Si O O Si O O O O O Si Si Si Si O O O Si O Si O O Si O Si O O O O O O O Si Si O O Si O Si Si O O Si O O O O O Si Hf Hf O Hf Hf O O O Hf O Hf O O O O O O O O O O O Hf Hf O O O O O O O O O O O Hf O O O Hf O Hf Hf O Hf O O Hf O Hf Hf O O Hf O O Hf O O Hf Hf O Hf O O O Hf O Hf O O Hf V O O Sr Sr O V Sr O O O O Sr O O O Sr Sr O", "tags": "0100100000001111101000011001101000111101010101101010101100100110000111101112121222122222222111221122211212211212121112121222111221112121111212211111111111111111111", "positions_angstrom": [[1.001, 0.464, 6.124], [0.785, 9.237, 9.83], [0.733, 9.462, 5.497], [10.414, 1.648, 5.782], [2.898, 8.743, 11.544], [9.079, 9.995, 8.461], [3.467, 5.588, 7.336], [7.79, 6.24, 5.136], [2.524, 7.428, 5.511], [0.857, 7.606, 7.449], [3.625, 1.691, 6.587], [9.263, 5.832, 5.718], [9.128, 1.43, 12.147], [4.297, 9.65, 11.795], [6.661, 1.302, 12.52], [7.663, 3.789, 12.113], [7.173, 6.504, 11.528], [1.061, 4.887, 7.685], [0.973, 0.01, 12.062], [0.24, 6.236, 8.078], [2.949, 3.075, 7.074], [9.174, 3.035, 7.815], [0.988, 7.881, 5.846], [7.995, 5.099, 11.23], [1.923, 3.773, 12.445], [4.939, 6.402, 5.188], [7.831, 2.153, 5.758], [0.113, 1.313, 11.557], [0.286, 6.347, 9.681], [4.55, 7.909, 7.268], [4.791, 2.158, 9.811], [6.599, 3.22, 7.815], [0.977, 0.293, 7.73], [2.572, 4.368, 7.948], [7.695, 2.18, 11.7], [0.068, 10.424, 8.978], [0.32, 6.22, 11.285], [7.538, 8.946, 10.328], [10.41, 6.859, 5.126], [5.494, 8.424, 11.926], [3.802, 6.824, 6.303], [7.77, 2.285, 10.036], [9.294, 2.764, 6.192], [8.074, 4.792, 9.624], [5.089, 1.95, 5.92], [6.517, 7.787, 10.82], [2.938, 4.092, 9.488], [7.906, 3.385, 8.792], [0.86, 2.65, 12.06], [3.947, 0.714, 7.821], [4.247, 10.43, 13.145], [9.305, 6.053, 7.343], [0.042, 1.225, 9.946], [6.349, 5.993, 7.298], [1.56, 5.26, 11.804], [4.205, 3.524, 10.421], [7.565, 9.588, 8.792], [6.233, 4.165, 5.361], [0.607, 7.695, 11.897], [6.339, 5.727, 5.691], [6.504, 0.295, 8.566], [4.976, 0.722, 9.094], [1.298, 9.075, 11.359], [2.498, 0.951, 5.676], [7.126, 8.416, 7.772], [6.422, 2.822, 6.228], [9.533, 4.225, 5.466], [9.47, 5.547, 11.785], [5.589, 7.286, 9.592], [5.274, 4.647, 10.627], [4.572, 10.185, 10.276], [5.906, 7.376, 8.003], [1.663, 2.921, 19.702], [6.955, 5.445, 18.644], [4.053, 5.722, 13.885], [8.749, 7.058, 23.445], [7.069, 0.354, 18.467], [1.745, 8.312, 21.861], [3.402, 0.243, 16.328], [1.749, 0.337, 22.056], [3.498, 9.724, 22.345], [5.248, 8.312, 21.863], [5.221, 8.069, 19.72], [0.001, 5.908, 23.869], [3.498, 3.101, 23.816], [8.748, 5.585, 22.059], [10.498, 8.348, 23.818], [5.246, 3.061, 21.86], [6.994, 3.1, 23.815], [6.998, 8.35, 23.82], [3.499, 0.661, 23.869], [3.436, 1.738, 19.874], [3.544, 4.262, 20.19], [0.007, 1.692, 19.948], [3.498, 4.473, 22.345], [10.498, 9.722, 22.347], [8.429, 8.284, 15.528], [10.489, 9.497, 20.209], [10.499, 3.099, 23.814], [6.997, 0.66, 23.874], [1.749, 3.062, 21.86], [6.92, 9.469, 20.144], [0.0, 4.176, 20.217], [3.499, 5.91, 23.872], [8.697, 9.439, 18.294], [8.747, 8.312, 21.863], [5.25, 0.336, 22.055], [10.431, 0.232, 18.495], [3.28, 6.946, 19.45], [5.247, 5.587, 22.056], [6.924, 10.395, 16.389], [6.998, 9.723, 22.349], [1.661, 1.447, 18.093], [1.75, 7.057, 23.443], [5.247, 2.751, 19.757], [5.311, 4.147, 18.24], [8.814, 2.934, 19.7], [8.747, 0.336, 22.06], [7.033, 1.752, 19.97], [5.249, 1.808, 23.443], [5.385, 6.714, 17.985], [8.748, 1.808, 23.445], [5.248, 7.058, 23.445], [6.996, 5.911, 23.869], [3.574, 9.447, 20.17], [3.466, 0.28, 18.384], [8.113, 6.956, 17.86], [10.499, 0.66, 23.87], [1.749, 1.809, 23.443], [1.898, 4.223, 18.13], [0.026, 7.072, 19.393], [1.661, 8.168, 19.788], [6.997, 4.474, 22.344], [4.205, 3.432, 15.459], [10.499, 4.473, 22.344], [5.264, 1.375, 18.172], [6.982, 4.22, 20.268], [6.95, 6.902, 20.109], [8.695, 8.026, 19.689], [1.751, 5.587, 22.053], [6.731, 8.369, 16.681], [3.494, 8.351, 23.815], [8.747, 3.062, 21.861], [3.625, 5.27, 18.375], [3.326, 4.752, 14.995], [3.376, 3.367, 11.87], [3.012, 5.784, 16.362], [10.373, 5.69, 17.49], [1.596, 1.635, 15.723], [1.913, 3.912, 14.08], [10.038, 8.966, 15.44], [3.245, 8.322, 15.833], [5.313, 9.276, 18.11], [5.602, 8.219, 15.185], [10.476, 10.42, 16.369], [8.791, 1.471, 18.164], [5.245, 1.182, 15.102], [0.705, 7.755, 15.708], [1.814, 9.336, 18.213], [8.536, 4.255, 18.163], [7.446, 9.614, 13.596], [3.945, 6.299, 11.598], [9.957, 9.501, 13.883]]}, "structure_after_r2SCAN": {"cell_angstrom": [10.5, 10.5, 29.0], "elements": "Si O O O O O O O O O Si Si O Si O O O O O Si O O Si Si Si O O Si O O O O O Si Si Si Si O O O Si O Si O O Si O Si O O O O O O O Si Si O O Si O Si Si O O Si O O O O O Si Hf Hf O Hf Hf O O O Hf O Hf O O O O O O O O O O O Hf Hf O O O O O O O O O O O Hf O O O Hf O Hf Hf O Hf O O Hf O Hf Hf O O Hf O O Hf O O Hf Hf O Hf O O O Hf O Hf O O Hf V O O Sr Sr O V Sr O O O O Sr O O O Sr Sr O", "tags": "0100100000001111101000011001101000111101010101101010101100100110000111101112121222122222222111221122211212211212121112121222111221112121111212211111111111111111111", "positions_angstrom": [[1.001, 0.464, 6.124], [0.719, 9.229, 9.835], [0.733, 9.462, 5.497], [10.414, 1.648, 5.782], [2.829, 8.794, 11.464], [9.079, 9.995, 8.461], [3.467, 5.588, 7.336], [7.79, 6.24, 5.136], [2.524, 7.428, 5.511], [0.857, 7.606, 7.449], [3.625, 1.691, 6.587], [9.263, 5.832, 5.718], [9.055, 1.492, 12.119], [4.24, 9.644, 11.744], [6.501, 1.368, 12.342], [7.615, 3.802, 12.084], [7.172, 6.52, 11.511], [1.061, 4.887, 7.685], [0.928, 0.007, 12.075], [0.24, 6.236, 8.078], [2.949, 3.075, 7.074], [9.174, 3.035, 7.815], [0.988, 7.881, 5.846], [7.951, 5.11, 11.218], [1.919, 3.743, 12.374], [4.939, 6.402, 5.188], [7.831, 2.153, 5.758], [0.045, 1.303, 11.582], [0.25, 6.374, 9.666], [4.55, 7.909, 7.268], [4.823, 2.193, 9.735], [6.599, 3.22, 7.815], [0.977, 0.293, 7.73], [2.572, 4.368, 7.948], [7.63, 2.209, 11.648], [0.056, 10.439, 8.987], [0.277, 6.187, 11.271], [7.503, 8.944, 10.31], [10.41, 6.859, 5.126], [5.399, 8.414, 11.841], [3.802, 6.824, 6.303], [7.778, 2.285, 9.994], [9.294, 2.764, 6.192], [8.055, 4.798, 9.606], [5.089, 1.95, 5.92], [6.494, 7.785, 10.83], [2.972, 4.138, 9.477], [7.906, 3.385, 8.792], [0.821, 2.597, 12.155], [3.947, 0.714, 7.821], [4.188, 10.377, 13.12], [9.305, 6.053, 7.343], [0.036, 1.233, 9.96], [6.349, 5.993, 7.298], [1.498, 5.157, 11.636], [4.231, 3.512, 10.423], [7.565, 9.588, 8.792], [6.233, 4.165, 5.361], [0.63, 7.641, 11.886], [6.339, 5.727, 5.691], [6.504, 0.295, 8.566], [4.985, 0.735, 9.084], [1.218, 9.07, 11.369], [2.498, 0.951, 5.676], [7.126, 8.416, 7.772], [6.422, 2.822, 6.228], [9.533, 4.225, 5.466], [9.434, 5.529, 11.774], [5.593, 7.266, 9.573], [5.254, 4.666, 10.651], [4.532, 10.216, 10.246], [5.906, 7.376, 8.003], [1.258, 3.174, 19.266], [6.563, 5.633, 18.286], [3.637, 6.222, 13.374], [8.338, 7.289, 23.03], [6.655, 0.541, 18.079], [1.334, 8.544, 21.446], [3.03, 0.49, 15.903], [1.337, 0.569, 21.641], [3.087, 9.956, 21.93], [4.836, 8.544, 21.448], [4.836, 8.305, 19.335], [-0.41, 6.14, 23.454], [3.086, 3.333, 23.401], [8.337, 5.817, 21.644], [10.087, 8.579, 23.403], [4.835, 3.293, 21.445], [6.583, 3.332, 23.4], [6.586, 8.582, 23.406], [3.088, 0.893, 23.454], [3.024, 1.964, 19.423], [3.138, 4.482, 19.78], [-0.378, 1.901, 19.514], [3.087, 4.704, 21.93], [10.087, 9.954, 21.932], [8.26, 8.358, 15.326], [10.062, 9.716, 19.797], [10.087, 3.331, 23.399], [6.586, 0.892, 23.459], [1.337, 3.294, 21.445], [6.516, 9.692, 19.75], [-0.412, 4.401, 19.754], [3.088, 6.142, 23.457], [8.275, 9.621, 17.899], [8.336, 8.544, 21.448], [4.839, 0.568, 21.64], [10.026, 0.436, 18.073], [2.891, 7.205, 19.062], [4.836, 5.818, 21.641], [6.584, 10.521, 15.958], [6.586, 9.954, 21.934], [1.24, 1.717, 17.631], [1.338, 7.289, 23.028], [4.837, 2.965, 19.346], [4.908, 4.365, 17.846], [8.405, 3.111, 19.293], [8.336, 0.568, 21.645], [6.61, 1.95, 19.556], [4.837, 2.039, 23.028], [5.049, 6.946, 17.645], [8.337, 2.04, 23.03], [4.836, 7.289, 23.03], [6.585, 6.143, 23.454], [3.18, 9.696, 19.736], [3.029, 0.508, 17.966], [7.782, 7.103, 17.539], [10.087, 0.892, 23.455], [1.338, 2.041, 23.028], [1.541, 4.51, 17.696], [-0.342, 7.301, 18.998], [1.27, 8.419, 19.388], [6.585, 4.705, 21.93], [4.573, 4.081, 14.88], [10.088, 4.705, 21.929], [4.87, 1.605, 17.705], [6.573, 4.413, 19.869], [6.569, 7.12, 19.742], [8.327, 8.232, 19.329], [1.34, 5.819, 21.638], [6.476, 8.465, 16.432], [3.083, 8.583, 23.4], [8.336, 3.294, 21.446], [3.257, 5.536, 18.009], [3.357, 5.127, 14.6], [3.334, 3.232, 11.787], [2.916, 6.059, 15.968], [9.952, 5.829, 17.174], [1.158, 1.761, 15.28], [1.985, 3.983, 13.976], [9.79, 9.092, 15.0], [3.13, 8.591, 15.126], [4.976, 9.489, 17.703], [5.498, 8.14, 14.874], [10.081, 10.588, 15.919], [8.373, 1.662, 17.748], [4.993, 1.598, 15.022], [0.592, 8.022, 15.163], [1.366, 9.634, 17.839], [8.102, 4.414, 17.754], [7.04, 9.756, 13.571], [3.684, 6.396, 11.054], [9.516, 9.532, 13.419]]}, "run_times": ["melt and quench of 2 cells with the learned potential PET-MAD, 64 runs (163 atoms): 2,560 to 5,248 s each on 4 vCPUs (AMD EPYC, Intel Xeon).", "r²SCAN relaxation, 128 runs (163 atoms): 107 to 1,574 s each on 16 vCPUs (AMD EPYC, Intel Xeon).", "HSE06 single point, 4 runs (163 atoms): 439 to 1,027 s each on 16 vCPUs (AMD EPYC, Intel Xeon)."]}